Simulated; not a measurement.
{"material": "amorphous SiO₂/largely crystalline HfO₂ with an oxide layer of 50% Mg and 50% Sm", "family": "dipole layers between amorphous silica and largely crystalline hafnia", "design": {"dopant": "Mg", "codopant": "Sm", "share": 50}, "added_cations_1e14_per_cm2": {"Mg": 3.63, "Sm": 3.63}, "method": "Learned potentials made this structure. NEP89 quenched the two films, and PET-MAD relaxed them, and then, with every mass set to 25 u, melted the middle of the stack at 5000 K, held it at 3200 K for 4.5 ps, cooled it to 1400 K in 9 ps and then to 100 K, and relaxed it. r²SCAN in our DFT code at 500 eV (PAW, Γ point, dipole correction) then relaxed it for up to 12 steps, towards 0.12 eV/Å. Atoms tagged 0 stayed where the potentials put them, and those tagged 2 moved as one body. The undoped stacks' and crystalline oxides' values were calculated beforehand in our DFT code, with the same PAW files. A threshold shift is the vacuum step of a blank, which is the same stack with a layer of HfO₂, less this stack's. The learned potential is poor for open 4f shells, so it melted Y in place of Sm, and only the DFT relaxation tells the two apart. There Sm is trivalent, with its 4f electrons held in the core, so their levels are left out of the gap.", "check_against_measurements": "This method missed its check: for six elements, differences between mean shifts were 0.32 V off, where 0.25 was allowed and predicting no change gives 0.44. That supports a large change's direction, and not its size. The other quantities are unchecked. No measured shift was compared for Sm.", "limits": "There is no silicon channel, gate metal or fixed charge, and the layer was put at the interface by hand. The potentials have no explicit long-range electrostatics. PET-MAD's energies favour large dipoles more than r²SCAN's do, so it probably exaggerates differences between layers. The slab's free faces can set its gap. The melt's height is fixed by an assumed volume for each oxide, which the added thickness mostly repeats.", "note": "This is one small glass. Its step scatters from glass to glass by 0.6 to 1.2 V, depending on the layer, so only the mean of many is a prediction. A state's shares are as our DFT code divides it among the atoms, and another division would give other shares.", "caution": "Some of these results are doubtful; see the notes after them.", "zero_of_the_shifts": "The blank only adds HfO₂ to HfO₂, which should shift nothing, yet its vacuum step lies 0.26 ± 0.05 V from that of the stack with no layer, for an unknown cause. So the zero of these shifts is unsure by about that much, and those from the blank were mostly more negative than the measured ones.", "threshold_shift_of_all_cells_V": {"mean": -0.436, "standard_error": 0.072, "cells": 128, "mean_from_the_stack_with_no_layer": -0.172}, "r2SCAN": {"vacuum_step_hafnia_less_silica_eV": -1.305, "slab_gap_eV": 3.961, "highest_filled_state_shares": {"O": 0.95, "Si": 0.0, "Hf": 0.03, "Sm": 0.01, "Mg": 0.01}, "lowest_empty_state_shares": {"O": 0.41, "Si": 0.0, "Hf": 0.59, "Sm": 0.0, "Mg": 0.0}, "threshold_shift_V": 0.279, "largest_force_left_eV_per_angstrom": 0.105, "dopants": {"Mg": {"effective_coordination_number": 4.29, "oxygen_bond_angstrom": 2.043, "share_of_its_oxygens_on_Si": 0.6, "share_of_its_oxygens_on_Hf": 0.53}, "Sm": {"effective_coordination_number": 5.74, "oxygen_bond_angstrom": 2.339, "share_of_its_oxygens_on_Si": 0.38, "share_of_its_oxygens_on_Hf": 0.62}}, "Si_O_Si_bridges": 42, "oxygens_on_one_Si": 12, "O_O_bonds": 0}, "structure_from_the_learned_potentials": {"cell_angstrom": [10.5, 10.5, 29.0], "elements": "O Si O Si O O O O O O Si O Si O O O O Si O Si O O O Si O O Si O O O O Si Si Si O O Si O Si O O O O O O O Si Si Si O Si O Si Si O Si O O O O Si O Si Si O O O O O O Si O O Hf O O O O O O O Hf O O Hf O O Hf Hf Hf Hf O O O O O Hf O O O O O Hf O Hf Hf Hf O Hf O Hf Hf O O O Hf O Hf Hf O O O O Hf O O O O O O Hf O O Hf O O Hf O O Hf Hf O O O O Sm O Mg O O Sm O Mg Sm Sm O Mg Mg O O O O", "tags": "100011000101101101011011100110011111000111001110001001111000010000000100112112122211122211122211212112212121122112112112212212222112221121122211111111111111111111", "positions_angstrom": [[1.331, 6.912, 12.046], [8.499, 0.38, 6.635], [6.005, 5.307, 8.227], [9.253, 5.872, 7.17], [7.123, 1.767, 12.297], [4.196, 10.044, 14.961], [2.183, 1.842, 8.416], [8.112, 10.235, 8.078], [0.698, 2.908, 6.496], [6.271, 9.048, 9.652], [9.8, 2.844, 7.343], [9.863, 5.726, 10.814], [1.058, 1.971, 9.587], [5.594, 0.103, 7.609], [3.499, 4.158, 12.359], [1.212, 9.491, 12.241], [1.512, 9.627, 8.084], [6.711, 8.438, 11.1], [10.091, 1.973, 8.679], [9.336, 7.069, 10.02], [4.245, 4.212, 9.758], [7.318, 10.379, 5.623], [6.662, 1.06, 9.847], [4.446, 3.931, 13.8], [7.25, 9.641, 12.063], [7.854, 5.862, 6.338], [1.434, 7.113, 6.321], [1.268, 1.43, 13.324], [2.568, 8.362, 10.108], [1.994, 0.681, 6.055], [9.397, 4.352, 7.709], [1.298, 8.31, 11.149], [0.513, 0.48, 12.268], [3.524, 3.34, 10.922], [0.759, 4.667, 13.006], [5.754, 7.462, 11.902], [5.011, 2.874, 6.42], [5.503, 6.865, 6.12], [4.252, 7.87, 6.128], [7.998, 7.462, 10.795], [4.286, 7.917, 16.596], [0.657, 0.884, 10.69], [9.069, 6.907, 8.434], [4.816, 9.271, 5.412], [10.452, 8.224, 10.257], [6.706, 3.542, 10.321], [6.263, 2.097, 10.995], [2.5, 8.381, 8.476], [2.096, 2.129, 6.811], [8.59, 2.023, 6.613], [4.417, 8.433, 14.963], [5.71, 4.23, 5.839], [5.738, 3.947, 9.104], [10.471, 5.878, 12.331], [8.43, 8.334, 16.295], [7.819, 0.397, 12.924], [9.375, 6.525, 13.336], [1.685, 7.072, 7.94], [0.053, 6.23, 6.202], [9.991, 10.393, 6.329], [1.025, 9.971, 6.554], [4.62, 2.122, 11.194], [6.66, 10.376, 8.791], [6.28, 5.552, 6.626], [3.852, 8.416, 7.595], [5.303, 1.534, 5.538], [3.381, 3.003, 6.386], [5.571, 2.79, 7.965], [1.128, 8.597, 5.726], [1.96, 3.039, 10.53], [5.718, 0.02, 5.986], [2.946, 6.941, 5.635], [6.931, 3.038, 18.66], [8.257, 9.449, 17.863], [6.445, 9.188, 21.768], [5.882, 4.489, 13.403], [1.457, 7.572, 19.333], [6.443, 3.941, 21.77], [1.542, 2.514, 15.777], [8.196, 3.615, 23.58], [8.195, 8.867, 23.581], [4.693, 5.056, 22.063], [2.872, 9.921, 18.023], [1.159, 0.038, 19.874], [10.109, 1.378, 19.327], [9.944, 9.189, 21.765], [1.202, 1.173, 23.528], [8.194, 10.304, 22.055], [3.05, 1.269, 19.138], [4.777, 9.187, 18.216], [7.972, 4.064, 16.942], [9.947, 1.215, 21.574], [4.696, 1.173, 23.527], [2.941, 3.942, 21.77], [1.215, 7.869, 16.555], [9.465, 2.866, 18.158], [4.695, 10.303, 22.056], [4.754, 10.413, 19.864], [1.192, 3.613, 23.588], [3.611, 5.003, 14.733], [4.556, 2.478, 19.731], [6.444, 6.466, 21.578], [2.944, 7.719, 23.16], [8.169, 5.657, 19.945], [2.943, 2.466, 23.155], [0.597, 3.623, 17.051], [9.944, 2.469, 23.156], [3.119, 5.324, 17.698], [1.016, 9.107, 18.165], [1.19, 8.866, 23.582], [1.194, 5.054, 22.062], [10.035, 6.359, 19.427], [6.395, 3.173, 16.177], [2.946, 1.219, 21.568], [8.212, 0.357, 19.76], [2.918, 6.204, 19.521], [4.69, 3.613, 23.584], [6.314, 6.436, 19.461], [2.663, 6.426, 16.049], [9.947, 3.938, 21.769], [8.187, 1.176, 23.525], [1.165, 5.148, 19.944], [1.2, 6.426, 23.532], [1.193, 10.305, 22.055], [6.689, 8.127, 18.362], [2.949, 6.469, 21.576], [2.942, 9.194, 21.773], [9.944, 6.465, 21.578], [8.196, 6.425, 23.533], [6.397, 5.516, 17.704], [6.318, 1.4, 19.459], [6.442, 1.216, 21.569], [4.695, 8.863, 23.581], [6.445, 7.717, 23.16], [9.55, 3.546, 15.689], [7.802, 5.708, 15.535], [9.944, 7.721, 23.157], [4.736, 5.176, 19.926], [4.424, 7.632, 19.387], [6.442, 2.468, 23.153], [8.196, 5.055, 22.06], [4.694, 6.422, 23.537], [10.036, 0.05, 17.756], [6.409, 0.091, 17.682], [1.089, 5.305, 15.775], [6.952, 6.311, 13.371], [4.097, 1.692, 17.386], [6.732, 7.114, 16.412], [9.558, 8.235, 18.862], [9.737, 5.477, 17.656], [9.772, 6.64, 15.648], [5.892, 7.782, 14.705], [2.631, 5.824, 13.105], [4.886, 3.747, 17.882], [5.765, 1.2, 15.577], [3.196, 7.527, 14.318], [0.438, 3.109, 14.204], [2.712, 1.284, 14.766], [9.437, 0.463, 12.662], [7.408, 0.397, 14.459], [1.415, 2.398, 18.706], [4.293, 2.402, 14.303]]}, "structure_after_r2SCAN": {"cell_angstrom": [10.5, 10.5, 29.0], "elements": "O Si O Si O O O O O O Si O Si O O O O Si O Si O O O Si O O Si O O O O Si Si Si O O Si O Si O O O O O O O Si Si Si O Si O Si Si O Si O O O O Si O Si Si O O O O O O Si O O Hf O O O O O O O Hf O O Hf O O Hf Hf Hf Hf O O O O O Hf O O O O O Hf O Hf Hf Hf O Hf O Hf Hf O O O Hf O Hf Hf O O O O Hf O O O O O O Hf O O Hf O O Hf O O Hf Hf O O O O Sm O Mg O O Sm O Mg Sm Sm O Mg Mg O O O O", "tags": "100011000101101101011011100110011111000111001110001001111000010000000100112112122211122211122211212112212121122112112112212212222112221121122211111111111111111111", "positions_angstrom": [[1.348, 6.801, 11.938], [8.499, 0.38, 6.635], [6.005, 5.307, 8.227], [9.253, 5.872, 7.17], [7.017, 1.63, 12.321], [4.169, 9.95, 14.732], [2.183, 1.842, 8.416], [8.112, 10.235, 8.078], [0.698, 2.908, 6.496], [6.285, 8.999, 9.563], [9.8, 2.844, 7.343], [9.881, 5.621, 10.672], [1.056, 1.945, 9.57], [5.594, 0.103, 7.609], [3.481, 4.115, 12.308], [1.178, 9.393, 12.252], [1.512, 9.627, 8.084], [6.65, 8.354, 11.003], [10.091, 1.973, 8.679], [9.3, 7.008, 10.016], [4.232, 4.207, 9.735], [7.318, 10.379, 5.623], [6.656, 1.037, 9.859], [4.48, 3.842, 13.694], [7.268, 9.519, 11.961], [7.854, 5.862, 6.338], [1.434, 7.113, 6.321], [1.256, 1.334, 13.281], [2.542, 8.354, 10.102], [1.994, 0.681, 6.055], [9.397, 4.352, 7.709], [1.273, 8.244, 11.13], [0.534, 0.403, 12.194], [3.492, 3.313, 10.87], [0.77, 4.527, 12.838], [5.611, 7.423, 11.739], [5.011, 2.874, 6.42], [5.503, 6.865, 6.12], [4.252, 7.87, 6.128], [7.917, 7.296, 10.778], [4.324, 7.855, 16.391], [0.775, 0.782, 10.624], [9.069, 6.907, 8.434], [4.816, 9.271, 5.412], [10.384, 8.181, 10.301], [6.682, 3.512, 10.337], [6.215, 2.062, 11.002], [2.5, 8.381, 8.476], [2.096, 2.129, 6.811], [8.59, 2.023, 6.613], [4.416, 8.348, 14.747], [5.71, 4.23, 5.839], [5.738, 3.947, 9.104], [10.513, 5.748, 12.176], [8.362, 8.302, 16.12], [7.858, 0.269, 12.807], [9.416, 6.434, 13.138], [1.685, 7.072, 7.94], [0.053, 6.23, 6.202], [9.991, 10.393, 6.329], [1.025, 9.971, 6.554], [4.57, 2.081, 11.132], [6.66, 10.376, 8.791], [6.28, 5.552, 6.626], [3.852, 8.416, 7.595], [5.303, 1.534, 5.538], [3.381, 3.003, 6.386], [5.571, 2.79, 7.965], [1.128, 8.597, 5.726], [1.92, 3.038, 10.505], [5.718, 0.02, 5.986], [2.946, 6.941, 5.635], [6.918, 2.932, 18.416], [8.24, 9.382, 17.697], [6.436, 9.116, 21.575], [5.917, 4.291, 13.182], [1.424, 7.506, 19.213], [6.434, 3.869, 21.577], [1.594, 2.506, 15.683], [8.187, 3.543, 23.388], [8.186, 8.794, 23.388], [4.684, 4.983, 21.87], [2.857, 9.795, 17.87], [1.154, -0.03, 19.696], [10.102, 1.308, 19.139], [9.935, 9.117, 21.572], [1.193, 1.1, 23.335], [8.185, 10.232, 21.862], [3.029, 1.154, 18.948], [4.777, 9.11, 18.03], [7.973, 3.994, 16.753], [9.938, 1.142, 21.381], [4.687, 1.1, 23.334], [2.933, 3.87, 21.577], [1.26, 7.815, 16.42], [9.474, 2.815, 18.008], [4.687, 10.231, 21.863], [4.754, 10.325, 19.68], [1.184, 3.541, 23.395], [3.767, 4.943, 14.682], [4.536, 2.383, 19.502], [6.436, 6.393, 21.385], [2.935, 7.647, 22.967], [8.161, 5.561, 19.747], [2.935, 2.394, 22.962], [0.606, 3.604, 16.934], [9.936, 2.396, 22.963], [3.011, 5.254, 17.54], [0.994, 9.027, 18.027], [1.181, 8.794, 23.389], [1.185, 4.981, 21.87], [10.026, 6.28, 19.249], [6.426, 3.12, 15.925], [2.938, 1.147, 21.375], [8.206, 0.292, 19.58], [2.9, 6.146, 19.354], [4.681, 3.541, 23.391], [6.297, 6.345, 19.267], [2.67, 6.376, 15.898], [9.939, 3.866, 21.576], [8.178, 1.104, 23.332], [1.151, 5.064, 19.752], [1.192, 6.353, 23.339], [1.184, 10.233, 21.862], [6.688, 8.057, 18.226], [2.94, 6.397, 21.383], [2.934, 9.121, 21.58], [9.935, 6.392, 21.385], [8.187, 6.352, 23.34], [6.406, 5.453, 17.508], [6.301, 1.324, 19.261], [6.434, 1.143, 21.376], [4.687, 8.79, 23.388], [6.436, 7.644, 22.967], [9.578, 3.48, 15.538], [7.797, 5.64, 15.357], [9.936, 7.649, 22.964], [4.714, 5.099, 19.731], [4.407, 7.543, 19.166], [6.434, 2.395, 22.96], [8.187, 4.982, 21.868], [4.686, 6.35, 23.344], [10.031, -0.024, 17.58], [6.411, 0.004, 17.502], [1.146, 5.251, 15.5], [6.979, 6.191, 13.126], [4.063, 1.505, 17.168], [6.71, 7.051, 16.216], [9.545, 8.144, 18.665], [9.801, 5.404, 17.466], [9.798, 6.646, 15.433], [5.893, 7.72, 14.489], [2.65, 5.755, 13.031], [4.808, 3.665, 17.585], [5.843, 1.066, 15.341], [3.187, 7.433, 14.132], [0.471, 3.042, 14.109], [2.722, 1.207, 14.714], [9.433, 0.438, 12.43], [7.602, 0.173, 14.366], [1.419, 2.317, 18.526], [4.264, 2.321, 14.169]]}, "notes_on_the_results": {"known_limit": "Where our DFT code holds a lanthanide's 4f shell in the core, it uses pslibrary's PAW files with an added f projector. That projector was set by agreement with VASP, so a repeat in VASP isn't wholly independent. "}, "run_times": ["melt and quench of 2 cells with the learned potential PET-MAD, 64 runs (162 atoms): 2,073 to 5,385 s each on 4 vCPUs (AMD EPYC, Intel Xeon).", "r²SCAN relaxation in our DFT code, 128 runs (162 atoms): 126 to 837 s each on 16 vCPUs (AMD EPYC, Intel Xeon).", "HSE06 single point in our DFT code, 4 runs (162 atoms): 454 to 574 s each on 16 vCPUs (AMD EPYC)."]}